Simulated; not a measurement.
{"series": "Wet etching by HF, with 6 further water molecules: Si–NHSiH₃, with OH or F on the centre", "what_changes": "the number of F groups on the centre", "about": "These values are gathered from the members' own records, and the series may have further members that aren't given here. A pair of members is compared in the methods that have both. The methods disagree on it if two put it in opposite orders, each by more than any stated margin, and it's otherwise too close to tell if one is within that margin. Signs are counted likewise. A percentage is null where the mean size is within the margin. Agreement between methods doesn't show that they're right.", "quantities": [{"quantity": "the free-energy barrier at 25 °C, in kJ/mol, as the largest rise from the separate reactants, their complex or an intermediate", "methods_and_checks": ["Each cluster is a free molecule, whose name gives the bond that breaks after a dash, or as atoms 1 and 2 of its SMILES, and one step's rate isn't a film's etch rate. The functionals' values are def2-TZVPD single points by PySCF 2.15.1, in SMD water unless another continuum is named, on B3LYP-D4's structures, which a learned potential proposed, and with B3LYP-D4's vibrations. Any CCSD(T) is Psi4 1.11's DLPNO, with MP2's correction to the basis limit and ωB97M-V's solvation. The separate reactants are the cluster alone, and the etchant with its waters, each at 1 mol/L but for water, which is pure. Every method's barrier is along the path whose top is the lowest found by ωB97M-V, though it may start from a minimum beside that path, and every method's highest free energy is on that same path, which needn't be the lowest by the other methods. These calculations missed their check against measurements. ωB97M-V's barriers are 13 kJ/mol (17%) off on average for molecules in water, and order 49 of 53 clearly different pairs rightly, but its differences are about as far off as the measured ones are large. Against films' etch rates it's 27 kJ/mol (30%) off for Si, Ge and their compounds, and 44 (54%) too low for metals' oxides. It orders only 24 of 35 clear pairs of films rightly, and wrongly makes nitride faster than silica in dilute HF, and Ge slower than Si in H₂O₂."], "members": [{"member": "Si(OH)₃–NHSiH₃", "note": "Associative.", "ωB97M-V": 45.4, "PBE0-D3(BJ)": 52.8, "r²SCAN-D4": 41.2, "LC-ωPBE-D3(BJ)": 53.3, "ωB97M-V in C-PCM": 51.2}, {"member": "SiF₃–NHSiH₃", "note": "Associative.", "ωB97M-V": 38.4, "PBE0-D3(BJ)": 37.0, "r²SCAN-D4": 32.7, "LC-ωPBE-D3(BJ)": 41.6, "ωB97M-V in C-PCM": 48.9}], "agreement": {"margin": 4.0, "all methods": {"on_each_member's_sign": {"agree": 2, "disagree": 0}, "on_each_pair's_order": {"agree": 0, "disagree": 0, "too_close_to_tell": 1}}, "PBE0-D3(BJ) against ωB97M-V": {"on_each_member's_sign": {"agree": 2, "disagree": 0}, "on_each_pair's_order": {"agree": 1, "disagree": 0}, "mean_difference": 3.0, "mean_absolute_difference_as_percent_of_the_mean_size": 10.5, "mean_absolute_difference_in_changes_between_members_as_percent_of_their_mean_size": 125.7}, "r²SCAN-D4 against ωB97M-V": {"on_each_member's_sign": {"agree": 2, "disagree": 0}, "on_each_pair's_order": {"agree": 1, "disagree": 0}, "mean_difference": -4.95, "mean_absolute_difference_as_percent_of_the_mean_size": 11.8, "mean_absolute_difference_in_changes_between_members_as_percent_of_their_mean_size": 21.4}, "LC-ωPBE-D3(BJ) against ωB97M-V": {"on_each_member's_sign": {"agree": 2, "disagree": 0}, "on_each_pair's_order": {"agree": 1, "disagree": 0}, "mean_difference": 5.55, "mean_absolute_difference_as_percent_of_the_mean_size": 13.2, "mean_absolute_difference_in_changes_between_members_as_percent_of_their_mean_size": 67.1}, "ωB97M-V in C-PCM against ωB97M-V": {"on_each_member's_sign": {"agree": 2, "disagree": 0}, "on_each_pair's_order": {"agree": 0, "disagree": 0, "too_close_to_tell": 1}, "mean_difference": 8.15, "mean_absolute_difference_as_percent_of_the_mean_size": 19.5, "mean_absolute_difference_in_changes_between_members_as_percent_of_their_mean_size": 67.1}}}, {"quantity": "the path's highest free energy above the separate reactants at 25 °C, in kJ/mol", "methods_and_checks": ["Each cluster is a free molecule, whose name gives the bond that breaks after a dash, or as atoms 1 and 2 of its SMILES, and one step's rate isn't a film's etch rate. The functionals' values are def2-TZVPD single points by PySCF 2.15.1, in SMD water unless another continuum is named, on B3LYP-D4's structures, which a learned potential proposed, and with B3LYP-D4's vibrations. Any CCSD(T) is Psi4 1.11's DLPNO, with MP2's correction to the basis limit and ωB97M-V's solvation. The separate reactants are the cluster alone, and the etchant with its waters, each at 1 mol/L but for water, which is pure. Every method's barrier is along the path whose top is the lowest found by ωB97M-V, though it may start from a minimum beside that path, and every method's highest free energy is on that same path, which needn't be the lowest by the other methods. These calculations missed their check against measurements. ωB97M-V's barriers are 13 kJ/mol (17%) off on average for molecules in water, and order 49 of 53 clearly different pairs rightly, but its differences are about as far off as the measured ones are large. Against films' etch rates it's 27 kJ/mol (30%) off for Si, Ge and their compounds, and 44 (54%) too low for metals' oxides. It orders only 24 of 35 clear pairs of films rightly, and wrongly makes nitride faster than silica in dilute HF, and Ge slower than Si in H₂O₂."], "members": [{"member": "Si(OH)₃–NHSiH₃", "ωB97M-V": 45.4, "PBE0-D3(BJ)": 52.8, "r²SCAN-D4": 41.2, "LC-ωPBE-D3(BJ)": 53.3, "ωB97M-V in C-PCM": 51.2}, {"member": "SiF₃–NHSiH₃", "ωB97M-V": 36.3, "PBE0-D3(BJ)": 37.0, "r²SCAN-D4": 29.9, "LC-ωPBE-D3(BJ)": 38.9, "ωB97M-V in C-PCM": 48.9}], "agreement": {"margin": 4.0, "all methods": {"on_each_member's_sign": {"agree": 2, "disagree": 0}, "on_each_pair's_order": {"agree": 0, "disagree": 0, "too_close_to_tell": 1}}, "PBE0-D3(BJ) against ωB97M-V": {"on_each_member's_sign": {"agree": 2, "disagree": 0}, "on_each_pair's_order": {"agree": 1, "disagree": 0}, "mean_difference": 4.05, "mean_absolute_difference_as_percent_of_the_mean_size": 9.9, "mean_absolute_difference_in_changes_between_members_as_percent_of_their_mean_size": 73.6}, "r²SCAN-D4 against ωB97M-V": {"on_each_member's_sign": {"agree": 2, "disagree": 0}, "on_each_pair's_order": {"agree": 1, "disagree": 0}, "mean_difference": -5.3, "mean_absolute_difference_as_percent_of_the_mean_size": 13.0, "mean_absolute_difference_in_changes_between_members_as_percent_of_their_mean_size": 24.2}, "LC-ωPBE-D3(BJ) against ωB97M-V": {"on_each_member's_sign": {"agree": 2, "disagree": 0}, "on_each_pair's_order": {"agree": 1, "disagree": 0}, "mean_difference": 5.25, "mean_absolute_difference_as_percent_of_the_mean_size": 12.9, "mean_absolute_difference_in_changes_between_members_as_percent_of_their_mean_size": 58.2}, "ωB97M-V in C-PCM against ωB97M-V": {"on_each_member's_sign": {"agree": 2, "disagree": 0}, "on_each_pair's_order": {"agree": 0, "disagree": 0, "too_close_to_tell": 1}, "mean_difference": 9.2, "mean_absolute_difference_as_percent_of_the_mean_size": 22.5, "mean_absolute_difference_in_changes_between_members_as_percent_of_their_mean_size": 74.7}}}, {"quantity": "the free energy of the whole reaction with the neutral reagent, between separate molecules with no explicit water at 25 °C, in kJ/mol", "methods_and_checks": ["Each cluster is a free molecule, whose name gives the bond that breaks after a dash, or as atoms 1 and 2 of its SMILES, and one step's rate isn't a film's etch rate. The functionals' values are def2-TZVPD single points by PySCF 2.15.1, in SMD water unless another continuum is named, on B3LYP-D4's structures, which a learned potential proposed, and with B3LYP-D4's vibrations. Any CCSD(T) is Psi4 1.11's DLPNO, with MP2's correction to the basis limit and ωB97M-V's solvation. The separate reactants are the cluster alone, and the etchant with its waters, each at 1 mol/L but for water, which is pure.", "Against eight measured equilibria, ωB97M-V's net reactions are 28 kJ/mol (109%) too favourable for the four in which HF replaces a borate's OH, and 6 (47%) off on average for the rest.", "Against the NBS tables (Wagman et al., J. Phys. Chem. Ref. Data 11, Suppl. 2, 1982), ωB97M-V in SMD hydrates a lone HF 14 kJ/mol (43%) too weakly, and a water 4 kJ/mol (16%) too strongly, which by itself makes the side with HF too high."], "members": [{"member": "Si(OH)₃–NHSiH₃", "ωB97M-V": -71.6, "PBE0-D3(BJ)": -68.0, "r²SCAN-D4": -76.7, "LC-ωPBE-D3(BJ)": -66.6, "CCSD(T)": -71.5, "ωB97M-V in C-PCM": -73.3}, {"member": "SiF₃–NHSiH₃", "ωB97M-V": -42.2, "PBE0-D3(BJ)": -39.2, "r²SCAN-D4": -49.1, "LC-ωPBE-D3(BJ)": -36.0, "CCSD(T)": -45.0, "ωB97M-V in C-PCM": -45.2}], "agreement": {"margin": 4.0, "all methods": {"on_each_member's_sign": {"agree": 2, "disagree": 0}, "on_each_pair's_order": {"agree": 1, "disagree": 0}}, "PBE0-D3(BJ) against ωB97M-V": {"on_each_member's_sign": {"agree": 2, "disagree": 0}, "on_each_pair's_order": {"agree": 1, "disagree": 0}, "mean_difference": 3.3, "mean_absolute_difference_as_percent_of_the_mean_size": 5.8, "mean_absolute_difference_in_changes_between_members_as_percent_of_their_mean_size": 2.0}, "r²SCAN-D4 against ωB97M-V": {"on_each_member's_sign": {"agree": 2, "disagree": 0}, "on_each_pair's_order": {"agree": 1, "disagree": 0}, "mean_difference": -6.0, "mean_absolute_difference_as_percent_of_the_mean_size": 10.5, "mean_absolute_difference_in_changes_between_members_as_percent_of_their_mean_size": 6.1}, "LC-ωPBE-D3(BJ) against ωB97M-V": {"on_each_member's_sign": {"agree": 2, "disagree": 0}, "on_each_pair's_order": {"agree": 1, "disagree": 0}, "mean_difference": 5.6, "mean_absolute_difference_as_percent_of_the_mean_size": 9.8, "mean_absolute_difference_in_changes_between_members_as_percent_of_their_mean_size": 4.1}, "CCSD(T) against ωB97M-V": {"on_each_member's_sign": {"agree": 2, "disagree": 0}, "on_each_pair's_order": {"agree": 1, "disagree": 0}, "mean_difference": -1.35, "mean_absolute_difference_as_percent_of_the_mean_size": 2.5, "mean_absolute_difference_in_changes_between_members_as_percent_of_their_mean_size": 9.9}, "ωB97M-V in C-PCM against ωB97M-V": {"on_each_member's_sign": {"agree": 2, "disagree": 0}, "on_each_pair's_order": {"agree": 1, "disagree": 0}, "mean_difference": -2.35, "mean_absolute_difference_as_percent_of_the_mean_size": 4.1, "mean_absolute_difference_in_changes_between_members_as_percent_of_their_mean_size": 4.4}}}]}